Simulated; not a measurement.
{"molecule": "Sn(OMe)4", "what": "The cross section and rate for the ionisation of tetramethoxotin by electrons, with its polarisability, in the gas", "formula": "C4H12O4Sn", "ligands": {"OMe": "methoxo"}, "about": "Each species is calculated as one molecule in vacuum, in its lowest form found. Molecules are chosen to fill series, and some have never been made.", "series": ["The ions of M(OMe)4, in the gas", "The ions of Sn(OMe)3X, in the gas", "The ions of SnX4, in the gas", "The ions of SnH₄₋ₙ(OMe)ₙ, in the gas", "The ions of SnMe₄₋ₙ(OMe)ₙ, in the gas", "The ions of SnCl₄₋ₙ(OMe)ₙ, in the gas", "The ions of Sn(OMe)ₙ, in the gas"], "method": {"structure": "The lowest form found of the neutral, a singlet, from starts that the learned potential OrbMol-v2 proposed. It was relaxed in ωB97X-D3(BJ), in PySCF.", "cross_section": "The binary-encounter-Bethe (BEB) model of Kim and Rudd (Phys. Rev. A 50, 3954), a formula with no fitted constant, on the binding and kinetic energies of Hartree–Fock orbitals from PySCF 2.15.1. Those are in def2-TZVP. The level with the largest share (92%) of the orbital that ωB97X-D3(BJ)'s ion lacks is moved to ωB97M-V's vertical ionisation energy, as is any that lies above that, and the others keep Hartree–Fock's energies, which are often too deep. The rates depend strongly on those levels, so they're rougher than the peak. It's the total over all the ions that a collision gives, but leaves out excitation followed by autoionisation. Orbitals of like energies are listed together. Atoms beyond Ne have that basis uncontracted, and SBKJC core potentials, after Huo and Kim (Chem. Phys. Lett. 319, 576). Ionisation from those cores is left out.", "on_G₀W₀'s_levels": "The same sum, on ωB97X-D3(BJ)'s orbitals in that basis, with their binding energies from PySCF's G₀W₀ (density-fitted, by analytic continuation), and with no level moved. Each estimates a band of the photoelectron spectrum, without spin–orbit coupling, though beyond about 20 eV a real band often breaks up into satellites. Levels that DFT puts deeper than 40 eV only keep DFT's energies, and are marked so. A level's make-up is Löwdin's, in the free atoms' orbitals.", "dipole_and_polarisability": "ωB97M-V without its VV10 term, in PySCF, with all electrons in x2c-TZVPPall and diffuse functions. The polarisability is the electronic part alone, from the dipole in small static fields."}, "checks_against_measurements": ["On 13 measured peak cross sections of main-group molecules (etchants, CO2 and halides of Si, Ga, Ge and Sn), BEB on Hartree–Fock's levels is off by a mean of 1.54 Å² (20.6%), and it misses the limits that were set beforehand (20% in values, 50% in their differences, and 85% of those with the right sign). Its mean signed error is -9.8%, and its largest is 3.71 Å². Its differences between related molecules are 38% off, and 10 of the 11 that are clearly not zero have the right sign. On those 13, BEB on G₀W₀'s levels is off by 22.7%, and misses the limits too. On 7 more (alcohols, oxides of nitrogen and C2H2), which are too few to judge, the two are off by 12.5% and 20.6%, or 16.1% and 19.5% with a rough value for SiMe4.", "The rates, and the cross sections away from the peak, aren't checked.", "On 240 measured photoelectron bands up to 20 eV, of 50 small closed-shell molecules with no metal (matched in order), G₀W₀ is off by a mean of 0.24 eV (1.6%) and at most 1.0 eV, which passes the limit of 3% that was set beforehand. On 58 measured first bands of closed shells, many with heavy atoms, G₀W₀ is off by a mean of 0.15 eV (1.3%) and at most 0.5 eV, which passes the limit of 3% that was set beforehand. Radicals' aren't checked.", "On 16 measured polarisabilities (of hydrides, halides, three metallocenes and OsO4), ωB97M-V is off by a mean of 0.31 Å³ (3.6%), which passes the limit of 6% that was set beforehand, as do its trends. It had no case like this one, so this counts as unchecked."], "vertical_ionisation_energy_eV": {"ωB97M-V": 10.2, "PBE0-D3(BJ)": 9.61, "r²SCAN-D4": 9.07, "B2GP-PLYP-D3(BJ)": 10.29, "CCSD(T)": 10.33}, "Hartree–Fock_orbitals_[binding_eV,kinetic_eV,electrons]": [[12.0, 53.2, 8, "moved to the ionisation energy"], [12.5, 49.7, 4], [12.8, 45.3, 2], [13.5, 44.5, 2], [16.0, 47.3, 6], [16.1, 41.8, 2], [16.8, 34.4, 8], [17.4, 36.9, 6], [19.2, 37.9, 2], [24.8, 41.3, 8], [35.9, 69.1, 8], [306.8, 436.1, 8], [559.2, 794.5, 8]], "BEB_cross_section_Å²": {"12 eV": 0.665, "15 eV": 2.25, "20 eV": 6.03, "30 eV": 12.6, "50 eV": 18.7, "70 eV": 20.5, "100 eV": 20.4, "200 eV": 16.8, "500 eV": 10.2, "1000 eV": 6.23}, "its_peak": {"eV": 84, "Å²": 20.7}, "BEB_rate_coefficient_for_Maxwellian_electrons_m³_per_s": {"kT = 2 eV": {"value": 3.7e-16, "with_the_methods'_highest_and_lowest_ionisation_energies": [3.5e-16, 6.9e-16]}, "kT = 3 eV": {"value": 3.2e-15, "with_the_methods'_highest_and_lowest_ionisation_energies": [3.1e-15, 4.8e-15]}, "kT = 5 eV": {"value": 2.2e-14, "with_the_methods'_highest_and_lowest_ionisation_energies": [2.2e-14, 2.8e-14]}, "kT = 10 eV": {"value": 1.3e-13, "with_the_methods'_highest_and_lowest_ionisation_energies": [1.2e-13, 1.4e-13]}}, "on_G₀W₀'s_levels": {"G₀W₀_levels_[binding_eV,kinetic_eV,electrons,make-up]": [[10.7, 56.7, 8, "76% O 2p"], [11.3, 53.0, 4, "66% O 2p"], [11.6, 47.6, 2, "56% O 2p, 20% H 1s"], [12.4, 48.9, 2, "50% O 2p"], [14.9, 46.1, 6, "44% O 2p, 34% C 2p"], [15.0, 39.6, 2, "42% C 2p, 31% O 2p"], [15.5, 32.7, 8, "50% C 2p, 25% H 1s"], [16.0, 35.6, 2, "38% C 2p, 36% O 2p"], [16.0, 38.4, 4, "40% O 2p, 35% C 2p"], [17.7, 38.3, 2, "42% O 2p, 22% C 2p"], [22.2, 43.0, 8, "37% C 2s, 31% H 1s"], [30.5, 69.0, 8, "66% O 2s"], [280.8, 435.6, 8, "99% C 1s", "DFT's"], [522.8, 793.9, 8, "100% O 1s", "DFT's"]], "BEB_cross_section_Å²": {"12 eV": 0.541, "15 eV": 2.34, "20 eV": 7.03, "30 eV": 14.2, "50 eV": 20.7, "70 eV": 22.5, "100 eV": 22.3, "200 eV": 18.3, "500 eV": 11.0, "1000 eV": 6.7}, "its_peak": {"eV": 81, "Å²": 22.6}, "BEB_rate_coefficient_for_Maxwellian_electrons_m³_per_s": {"kT = 2 eV": 3.7e-16, "kT = 3 eV": 3.4e-15, "kT = 5 eV": 2.5e-14, "kT = 10 eV": 1.4e-13}, "agreement": "Its first level, at 10.65 eV, is 4% above ωB97M-V's vertical ionisation energy without its spin–orbit shift. Its peak is 9% above that on Hartree–Fock's levels, and its rate at kT = 3 eV is 8% above theirs."}, "in_ωB97M-V": {"dipole_moment_D": 0.03, "mean_polarisability_Å³": 15.3}, "atoms_in_ωB97X-D3(BJ)_Å": "Sn 0.000 0.000 0.000; C -1.221 -0.127 2.637; O -0.447 -0.847 1.686; H -1.273 -0.730 3.558; H -0.769 0.849 2.885; H -2.252 0.045 2.280; C -1.838 -1.088 -1.975; O -1.451 0.092 -1.283; H -0.987 -1.563 -2.492; H -2.293 -1.831 -1.295; H -2.591 -0.807 -2.730; C 2.437 -1.590 0.014; O 1.396 -1.076 -0.808; H 3.088 -0.785 0.400; H 3.053 -2.264 -0.602; H 2.043 -2.162 0.872; C 0.586 2.777 -0.648; O 0.497 1.829 0.409; H 1.427 2.551 -1.329; H -0.343 2.823 -1.242; H 0.764 3.768 -0.200", "run_times": ["ωB97X-D3(BJ) relaxations of a neutral species, with its vibrations, and its single points in four functionals and with spin–orbit coupling, and its ions at that structure, its Hartree–Fock orbitals and its dipole in small fields, in PySCF (21 atoms): 2,048 s on 8 vCPUs (AMD EPYC).", "ωB97X-D3(BJ) single points of a neutral and its cation, with the neutral's Hartree–Fock orbitals and G0W0 levels, in PySCF (21 atoms): 201 s on 8 vCPUs (AMD EPYC)."]}